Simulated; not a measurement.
{"formula": "Li2CdSnS4", "space_group": "Pmn2_1", "property": "point defect", "of": {"defect": "interstitial H"}, "method": {"name": "r²SCAN supercell at one k-point, searched from several starting structures in PBEsol, corrected for its size, and set against HSE06's band edges", "program": "VASP 6.6.1, with our DFT code for the band edges and the permittivity, and pydefect 0.10.1 for the correction"}, "notes": ["Charges from +1 to −1 were calculated, in a supercell of 48 atoms whose images lie 9.6 Å apart. There, at one mean-value k-point, away from Γ, VASP relaxed eleven defect structures with PBEsol, and then, with r²SCAN, the best at each charge that the defect held. A relaxation stops, often at its first step in the second functional, once it is predicted to gain under 4 meV more in the first or 8 meV in the second, and that gain is counted. One that runs out of steps may have up to 50 meV left. The size correction (after Kumagai and Oba) uses a static permittivity of 6.5 to 8.2 by axis.", "Only its likeliest places were calculated, so a lower one may have been missed. Only the nearest neighbours are listed, so longer bonds may be left out. HSE06 often makes so wide a gap too narrow, by a few tenths of an eV or, in the widest, by over 2 eV, so levels may lie further from one edge or both than is given, and one just inside the true gap may be missed. The edges' error also passes into the formation energies of charged states, and of those with a shallow or localised carrier.", "The remaining notes are on the crystal's structure and ground state.", "The gap in r²SCAN is typically 20 to 30% too narrow, by our tests."], "caution": "Some of these results are doubtful; see the notes after them.", "values": {"host_band_gap_eV": 3.07, "stable_charges": null, "transition_levels": [{"charges": "+1/0", "above_valence_band_eV": null, "below_conduction_band_eV": null}, {"charges": "0/-1", "above_valence_band_eV": null, "below_conduction_band_eV": null}], "formation_energy_with_fermi_level_at_valence_band_top_eV": {"+1": -0.4, "0": null, "-1": 4.44}, "formation_energy_with_fermi_level_in_mid_gap_eV": null, "growth_for_these_energies": {"favours_the_defect": "most", "chemical_potentials_from_elements_at_0_K_eV": {"H": -0.71}, "in_equilibrium_with": ["H₂ gas at 1000 K and 1 bar"]}, "unpaired_electrons": {"+1": 0, "0": 1, "-1": 0}}, "structure": {"cell": {"a": 8, "b": 6.988, "c": 6.536}, "sites": [["Li", "4b", 0.2482, 0.1684, 0], ["Cd", "2a", 0, 0.3419, 0.5], ["Sn", "2a", 0, 0.6698, 0.9977], ["S", "2a", 0, 0.3424, 0.1089], ["S", "2a", 0, 0.6847, 0.63], ["S", "4b", 0.2408, 0.8375, 0.1257]], "relaxed_in": "r²SCAN", "starting_structure": "a measured one from the Crystallography Open Database"}, "ground_state": {"method": "r²SCAN", "program": "our DFT code", "energy_above_hull_meV_per_atom": 0, "magnetic_order": "none"}, "notes_on_the_results": {"notes": ["Aligned by the mean electrostatic potential, HSE06's valence-band top lies 0.41 eV below r²SCAN's, and its conduction-band bottom 0.18 eV above r²SCAN's, whose gap is 2.48 eV with the supercell's settings. These values leave out spin–orbit coupling, which narrows the ground state's gap by 0.02 eV. Unless it is said below, a deep level stays put while those edges move, so its depth changes by that edge's shift.", "The charges' crossing (+1/−1) lies 2.42 eV above the valence-band top.", "At a charge of +1, it has 1 S at 1.38 Å. At a charge of −1, it has 1 Sn at 1.76 Å. At a charge of 0 the defect has the localised electron. 36% of its orbital is on one Sn, with 56% in all on four S nearby. The Sn's 4 bonds to S, of 2.38 to 2.52 Å, lengthen by between 0.10 and 0.33 Å.", "The following capture's numbers are only for information, and aren't settled, since the energy of one of its two charges isn't. At a charge of 0 the defect can capture a hole from the valence-band top, which frees 2.17 eV. The atoms then move, by 4.8 amu^½ Å in mass-weighted distance, and give 0.99 eV to phonons, so the emission peaks at 1.18 eV. Of that relaxation, 0.15 eV is the correction for the cell's size, mostly for the ions' polarisation beyond it. The motion and its forces are only those within the cell. By the forces that set off that motion, the phonons' mean energy is 36 meV, and so the Huang–Rhys factor is 28. That makes the band 0.44 eV wide at half its height in the cold, and 0.57 eV at 300 K. The two states' parabolas cross 0.36 eV up, which is the classical barrier to capture without light. Any error in HSE06's gap passes into these energies.", "At a charge of 0 the electron is loosely trapped. In our tests such ones came out up to 1.1 eV deeper than in HSE06, so that charge's energy and levels aren't settled. That charge may be the lowest in mid-gap, so the energy there isn't settled.", "These numbers aren't settled, and are only for information. The charges that came out stable are +1, 0 and −1. With the Fermi level at the valence-band top, the formation energy came out at 1.77 eV at a charge of 0. A localised carrier's energy is from an orbital of the distorted cell without it, and moves with its band edge from r²SCAN to HSE06. Counted from the valence-band top, the runs put the level (+1/0) at 2.17 eV and the level (0/−1) at 2.67 eV. In mid-gap the formation energy came out at 1.14 eV.", "H₂ is taken as no richer than at 1000 K and 1 bar, and all else is at 0 K. Steam and hydrogen's other gaseous compounds are counted only as solids at 0 K, so in a crystal that hydrogen reduces easily the true formation energy is higher. With the Fermi level less than 0.40 eV above the valence-band top its energy is below zero, so it would form until it had pushed the Fermi level back."], "on_the_method": {"known_error": "This sort of defect wasn't checked systematically, but donors' levels deeper than 0.1 eV were 0.4 eV from measured ones on average, and anion vacancies' 0.6 eV; formation energies were 0.5 eV off for Schottky and Frenkel pairs, nearly all in halides, and a like calculation of neutral oxygen vacancies was 0.8 eV off."}}, "run_times": {"this_property": ["Our DFT code, r²SCAN single point (16 atoms, 36 k-points): 12 s on 4 vCPUs (Intel Xeon 6975P-C).", "Our DFT code, HSE06 single point (16 atoms, 36 k-points): 82 s on 16 vCPUs (AMD EPYC).", "Our DFT code, r²SCAN single point with band energies (16 atoms, 54 k-points, bands at 4 k-points): 20 s on 4 vCPUs (AMD EPYC).", "Our DFT code, r²SCAN DFPT Γ-point phonons, permittivity and Born charges with their ground state (16 atoms, 48 k-points, further k-points of its own for the field's response): 93 s on 16 vCPUs (Intel Xeon).", "pydefect, finite-size charge corrections, 18 runs: 2 to 3 s each on 4 vCPUs (Intel Xeon), summing to 39 s.", "Its runs, timed or not, include those on the perfect crystal, and any on an element, but not those behind its hull of competing phases."]}}